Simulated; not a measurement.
{"formula": "PdPt2Bi", "space_group": "Imma", "property": "Bader charges", "method": {"name": "r²SCAN, with Bader's analysis of the density", "program": "our DFT code", "known_error": "In our tests on over 100 crystals, our DFT code's and VASP's mean charges of an element differed by 0.01 e in the median, and by about 0.3 e at most, in perchlorates, where our DFT code's match a calculation with all the electrons."}, "notes": ["A Bader charge is not an oxidation state: in a salt it's usually smaller, and in an alloy it also counts how the atoms share the space.", "Our own script averages the atoms' charges, and gives any maximum of the density on a bond between two like atoms of a non-metal or metalloid to those atoms.", "Electrons between the atoms, as in an electride, count as an atom's unless the density has a maximum there.", "The values leave out spin–orbit coupling."], "values": {"mean_charges_e": {"Pd": -0.01, "Pt": -0.46, "Bi": 0.92}, "mean_basin_volumes_Å3": {"Pd": 15.9, "Pt": 18.9, "Bi": 17.9}}, "structure": {"cell": {"a": 5.573, "b": 6.944, "c": 7.402}, "sites": [["Pd", "4e", 0, 0.25, 0.0137], ["Pt", "8g", 0.25, 0.5406, 0.25], ["Bi", "4e", 0, 0.25, 0.4392]], "relaxed_in": "r²SCAN", "starting_structure": "a calculated one from the Alexandria database"}, "ground_state": {"method": "r²SCAN", "program": "our DFT code", "energy_above_hull_meV_per_atom": 99, "magnetic_order": "none"}, "run_times": {"this_property": ["Our DFT code, r²SCAN single point with Bader charges (8 atoms, 640 k-points): 38 s on 4 vCPUs (Intel Xeon)."]}}